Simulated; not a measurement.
{"formula": "TiO2", "space_group": "P4_2/mnm", "property": "relaxed structure and ground state", "method": {"name": "PBE+D3", "program": "dft", "in_general": "The crystal is relaxed with density functional theory in a plane-wave PAW code, using PBE+D3, with spin. That is PBE, a GGA functional, with the D3(BJ) correction for dispersion forces. DFT starts from a learned potential's guess (PET-MAD or PET-OMat) where that lies near the starting structure, and from the starting structure too where the guess goes far. A few collinear magnetic orders are tried wherever a moment survives, and the relaxation keeps the starting symmetry unless such an order lowers it. All this is at 0 K, for perfectly ordered crystals, without zero-point energy, spin–orbit coupling or a Hubbard U."}, "structure": {"cell": {"a": 4.608, "c": 2.954}, "sites": [["Ti", "2a", 0, 0, 0], ["O", "4f", 0.3044, 0.3044, 0]], "relaxed_in": "PBE+D3", "starting_structure": "a measured one from the Crystallography Open Database", "before_relaxation": {"space_group": "P4_2/mnm", "cell": {"a": 4.592, "c": 2.957}, "sites": [["Ti", "2a", 0, 0, 0], ["O", "4f", 0.305, 0.305, 0]]}}, "values": {"volume_Å3_per_atom": 10.46, "density_g_per_cm3": 4.23, "formation_energy_eV_per_atom": -3.047, "band_gap_eV": 1.87, "least_direct_gap_eV": 1.87, "magnetic_order": "none"}, "measured": ["Measured at 300 K: a = 4.592 Å and c = 2.957 Å (Swope et al., American Mineralogist 80, 448, 1995; COD 9001681). The relaxed volume is 0.6% larger. In the measured cell, the relaxed fractional coordinates put every atom within 0.01 Å of its measured place."], "notes_on_the_results": {"notes": ["Relaxed TiO₂: space group P4_2/mnm, 6 atoms in the primitive cell, 10.46 Å³ per atom, 4.23 g/cm³", "Neighbours: Ti has 6 O (4 at 1.95 and 2 at 1.98 Å) [TiO₆ octahedron, angles 82 to 98°]. O has 3 Ti (2 at 1.95 and 1 at 1.98 Å). The shortest Ti–Ti distance is 2.95 Å.", "Formation energy: −3.047 eV per atom, from ω-Ti (space group P6/mmm; PBE+D3 puts this form 15 meV per atom lower than hcp Ti) and O₂ molecules.", "Magnetism: no moments survive from a start with parallel spins.", "Band gap (PBE+D3): 1.87 eV, direct, at Γ."]}, "run_times": {"this_calculation": ["PBE+D3 single point, 2 runs (6 atoms): 2 s (576 k-points) and 5 s (144 k-points, spin-polarised) on 4 vCPUs.", "PBE+D3 relaxation (6 atoms, 144 k-points, 4 steps): 4 s on 4 vCPUs (Intel Xeon).", "PBE+D3 single point with band energies, 2 runs (6 atoms, 144 k-points): 2 s (bands at 106 k-points) and 4 s (bands at 13 k-points) on 4 vCPUs.", "s-dftd3, D3 dispersion energies at several volumes (6 atoms): 2 s on 4 vCPUs (AMD EPYC).", "Together these used 76 vCPU-seconds."]}}